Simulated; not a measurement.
{"formula": "RbTlCl2", "space_group": "P4/mmm", "property": "electric field gradients and quadrupole couplings", "method": {"name": "r²SCAN+rVV10", "program": "dft", "known_error": "In our tests on 74 crystals, 83 quadrupole couplings of various elements lay typically 10% from the measured ones, and within 25% four times in five, though small ones can be far off."}, "notes": ["The gradients are for atoms at rest. Vzz is the tensor's principal value of largest size. A coupling is the size of eQVzz/h, for the isotope's tabulated quadrupole moment Q (Stone, IAEA, INDC(NDS)-0833, 2021).", "Spin–orbit coupling is left out, which can move the gradients at and beside Tl. In our tests it moved some heavy elements' by next to nothing, and Bi's in Bi₂Se₃ by over half.", "We haven't compared a gradient at Tl with measurement, so the known error doesn't cover it.", "The remaining notes are on the crystal's structure and ground state.", "Without spin–orbit coupling, the gap in r²SCAN+rVV10 of a halide of Tl or Pb is typically about 10% too narrow.", "With spin–orbit coupling a gap in r²SCAN+rVV10 is usually too narrow, so it needn't be nearer the real one than the gap without."], "caution": "Some of these results are doubtful; see the notes after them.", "values": {"sites": {"Rb": {"Vzz_1e21_V_per_m2": 0.68, "asymmetry": 0.0, "isotope": "87Rb", "quadrupole_coupling_size_MHz": 2.2, "highest_NQR_line_MHz": 1.1}, "Tl": {"Vzz_1e21_V_per_m2": -0.25, "asymmetry": 0.0}, "Cl": {"Vzz_1e21_V_per_m2": -2.33, "asymmetry": 0.95, "Vzz_axis": "at right angles to c", "isotope": "35Cl", "quadrupole_coupling_size_MHz": 4.6, "highest_NQR_line_MHz": 2.62}}}, "structure": {"cell": {"a": 5.429, "c": 3.83}, "sites": [["Rb", "1a", 0, 0, 0], ["Tl", "1c", 0.5, 0.5, 0], ["Cl", "2e", 0, 0.5, 0.5]], "relaxed_in": "r²SCAN+rVV10", "starting_structure": "a calculated one from the Alexandria database"}, "ground_state": {"method": "r²SCAN+rVV10", "program": "dft", "energy_above_hull_meV_per_atom": 1, "magnetic_order": "none"}, "notes_on_the_results": {"notes": ["By Löwdin's projections, Cl's p orbital along the axis of Vzz holds 1.93 electrons, and the two across it 1.84 each on average. These counts move charge from anions to cations, so they compare only between sites with like neighbours, and to about 0.03 electron. In our tests an imbalance of under 0.2 electron followed the gradient poorly.", "Where the asymmetry is near 1, Vzz's sign and axis say little."]}, "run_times": {"this_property": ["r²SCAN+rVV10 single point with electric field gradients (4 atoms, 320 k-points): 7 s on 4 vCPUs (Intel Xeon).", "r²SCAN+rVV10 single point (4 atoms, 320 k-points): 8 s on 4 vCPUs (Intel Xeon).", "Together these used 60 vCPU-seconds."]}}